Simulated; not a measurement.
{"formula": "Y4Ga2N", "space_group": "I4/mmm", "property": "plasma frequency and Fermi velocity", "method": {"name": "r²SCAN", "program": "The DFT code and BoltzTraP2 26.3.1", "known_error": "In our tests on 28 metals, its plasma frequencies missed the measured ones by 13% in the median and were mostly too high, most of all in the magnets Fe and FeSn, at 1.7 and 2.6 times the measured."}, "notes": ["BoltzTraP2 interpolated the bands from 117 irreducible k-points. The sums over the Fermi surface are at 300 K, without spin–orbit coupling. The plasma frequency is Drude's, unscreened. All electrons are taken to have one mean free path λ, which isn't calculated. Correlations that make electrons heavier are left out."], "structure": {"cell": {"a": 4.64, "c": 15.15}, "sites": [["Y", "4c", 0, 0.5, 0], ["Y", "4e", 0, 0, 0.1705], ["Ga", "4e", 0, 0, 0.3662], ["N", "2a", 0, 0, 0]], "relaxed_in": "r²SCAN", "starting_structure": "a calculated one from the Alexandria database"}, "values": {"plasma_frequency_eV": 2.22, "rms_fermi_velocity_1e5_m_per_s": 3.2, "resistivity_times_mean_free_path_1e-16_ohm_m2": 33.0, "lowest_plasma_frequency_eV": 1.96, "highest_plasma_frequency_eV": 2.34, "resistivity_times_mean_free_path_along_best_axis_1e-16_ohm_m2": 29.2, "resistivity_times_mean_free_path_along_worst_axis_1e-16_ohm_m2": 44.7}, "ground_state": {"method": "r²SCAN", "program": "dft", "energy_above_hull_meV_per_atom": 83, "magnetic_order": "none"}, "notes_on_the_results": {"notes": ["The plasma frequency is 2.34 eV in the ab plane and 1.96 along c, with a root mean square of 2.22. On their own k-mesh, these sums have 0.43 states per eV and atom at the Fermi level.", "The resistivity times λ is 29.2 × 10⁻¹⁶ Ω m² in the ab plane and 44.7 along c, with a harmonic mean of 33.0."]}, "run_times": {"this_property": ["r²SCAN single point with band energies, 2 runs (7 atoms, 288 k-points): 13 s (bands at 60 k-points) and 14 s (bands at 117 k-points) on 4 vCPUs (AMD EPYC).", "r²SCAN single point with band energies (7 atoms, 288 k-points, bands at 320 k-points): 7 s on 16 vCPUs (AMD EPYC).", "BoltzTraP2, band interpolation and Boltzmann transport, 2 runs (7 atoms, 4 bands): 3 s (60 irreducible k-points) and 3 s (117 irreducible k-points) on 4 vCPUs (Intel Xeon).", "Together these used 4.1 vCPU-minutes."]}}